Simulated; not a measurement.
{"formula": "SmTiGe", "space_group": "P4/nmm", "property": "magnetic moments under pressure", "method": {"name": "r²SCAN, from cells of slightly less and more volume with the shape and atoms relaxed, at 0 K", "program": "our DFT code", "known_error": "In our tests of r²SCAN on three strongly magnetic metals, the net moment's fall with pressure was within 12% of the measured one in two of them, but three times too small in YFe₂, and in 29 crystals whose d ln m/d ln V was 1 or more, another meta-GGA found no magnetic order in half, and typically differed by a factor of two in the rest; none of those tests used our PAW files with 4f in the core."}, "notes": ["The remaining notes are on the crystal's structure and ground state.", "A real form can lie above another if it is made at high pressure or temperature. DFT can also misrank two forms, as r²SCAN puts rutile above anatase, and hcp Co above bcc.", "Sm is calculated as trivalent, with its 4f electrons held in the core, so their moment and levels are left out. Its PAW file is pslibrary's, regenerated with an added f projector that was set by agreement with VASP.", "r²SCAN can give a metal moments that are too large, or that the real one lacks, and can choose the wrong order."], "caution": "The crystal's structure or ground state is in some doubt; see the notes after the results.", "structure": {"origin_choice": 2, "cell": {"a": 4.078, "c": 7.938}, "sites": [["Sm", "2c", 0.25, 0.25, 0.3498], ["Ti", "2a", 0.75, 0.25, 0], ["Ge", "2c", 0.25, 0.25, 0.7703]], "relaxed_in": "r²SCAN", "starting_structure": "a calculated one from the Materials Project"}, "values": {"log_moment_slope_with_log_volume": 0.42, "hydrostatic_bulk_modulus_GPa": 84.2}, "ground_state": {"method": "r²SCAN", "program": "our DFT code", "energy_above_hull_meV_per_atom": 8, "magnetic_order_without_4f_moments": "ferromagnetic"}, "notes_on_the_results": {"notes": ["With 2% less and more volume (steps of 0.02 in ln V), and the shape and atoms relaxed, in the same magnetic order, the pressure changes by +1.76 and −1.61 GPa, which is a bulk modulus of 84.2 GPa. Each 1% of volume changes a by 0.31% and c by 0.38%.", "The integral of the spin density's size, which is 0.54 μB per atom, changes by −0.80% when squeezed and by +0.87% when stretched, so d ln m/d ln V is 0.42. The net moment changes by −0.006 and +0.007 μB per formula unit.", "The remaining notes are on the crystal's structure and ground state.", "The crystal lies 8 meV per atom above another structure of this formula, a measured one (COD 1521590) in space group I4/mmm.", "A non-collinear magnetic order, of which none was calculated, is likely to be lower."]}, "run_times": {"this_property": ["Our DFT code, r²SCAN relaxation in a fixed cell, 5 runs (6 atoms, 648 k-points, spin-polarised): from 16 s (2 steps) to 26 s (4 steps) on 16 vCPUs (AMD EPYC), summing to 1.7 min."]}}